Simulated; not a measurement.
{"formula": "Fe2O(BO3)", "space_group": "Pc", "property": "orbital make-up of the electronic states", "method": {"name": "r²SCAN+U (U = 2.5 eV on Fe), with Löwdin's projections of the states", "program": "our DFT code", "known_error": "In our tests on eleven compounds of Cr to Ni, VASP's U, which acts on other orbitals than our DFT code's, gave the d states 1 to 9 points more of the valence edge, in one made the lowest empty state another band's, and moved the d states' centre up by up to 0.4 eV and the anion's p down by up to 0.6 in the five where those were compared, while another choice of orbitals often changes a share by 10 to 60% of itself."}, "notes": ["Our DFT code projects the states on free atoms' orbitals, made orthogonal by Löwdin's method, and our own script averages over energy, so counts and shares are approximate.", "A shell's centre is the mean energy of the middle 80% of its filled states, over all its element's atoms, and its marks are the means around their 10% and 90% points. Its count includes its share of the bonds, so a formally empty shell has one too.", "What a shell has below the lowest energy that is counted, as in the 2s bands of N, O and F, is left out, so its count can be short.", "Energies are from the valence-band top, and states are counted down to −12 eV. A shell may have gaps between its marks, so its centre is a mean and needn't be a level. Weight in a distant band can pull a mark far out, and the centre too.", "The U lowers the filled states of the shell that it acts on and raises the empty ones, so these figures depend on its size.", "The shares of the highest filled and the lowest empty state are means over any states that are degenerate with them. Those within 0.3 eV can differ, since a flatter band nearby can outweigh that state.", "The rest of the states lies in shells that aren't named, such as most elements' outer s, or in no orbital, as between the atoms. Most metals' empty p shells aren't projected on, so their neighbours' counts and shares take in part of that weight.", "The remaining notes are on the crystal's structure and ground state.", "In our tests on oxides, the gap in r²SCAN with a U missed measured ones by 0.5 eV on average, and was about as often too wide as too narrow.", "r²SCAN+U can choose the wrong magnetic order, or give one to a crystal that really has none."], "caution": "The crystal's structure or ground state is in some doubt; see the notes after the results.", "values": {"filled_shells": {"Fe 3d": {"electrons_per_atom": 5.9, "centre_eV": -5.15, "lower_mark_eV": -8.4, "upper_mark_eV": -1.1}, "B 2p": {"electrons_per_atom": 1.0, "centre_eV": -6.58, "lower_mark_eV": -8.3, "upper_mark_eV": -4.0}, "O 2p": {"electrons_per_atom": 5.1, "centre_eV": -4.79, "lower_mark_eV": -8.1, "upper_mark_eV": -2.1}}, "shares_within_0.3_eV_of_the_valence_band_top_percent": {"Fe 3d": 92, "O 2p": 6, "the rest": 2}, "shares_within_0.3_eV_of_the_conduction_band_bottom_percent": {"Fe 3d": 92, "O 2p": 7, "the rest": 1}, "shares_of_the_highest_filled_state_percent": {"Fe 3d": 91, "O 2p": 8, "the rest": 1}, "shares_of_the_lowest_empty_state_percent": {"Fe 3d": 91, "O 2p": 6, "the rest": 2}}, "structure": {"cell": {"a": 6.367, "b": 9.382, "c": 9.298, "beta": 90.06}, "sites": [["Fe", "2a", 0, 0.0503, 0], ["Fe", "2a", 0.0035, 0.3192, 0.4789], ["Fe", "2a", 0.251, 0.1857, 0.7249], ["Fe", "2a", 0.253, 0.4445, 0.2031], ["Fe", "2a", 0.4988, 0.3143, 0.4864], ["Fe", "2a", 0.5009, 0.0593, 0.9992], ["Fe", "2a", 0.7492, 0.4462, 0.2043], ["Fe", "2a", 0.7513, 0.1809, 0.7162], ["B", "2a", 0.2458, 0.1269, 0.2662], ["B", "2a", 0.5178, 0.3721, 0.9384], ["B", "2a", 0.7569, 0.1282, 0.264], ["B", "2a", 0.9858, 0.373, 0.9369], ["O", "2a", 0.2349, 0.0023, 0.3471], ["O", "2a", 0.2334, 0.1202, 0.1198], ["O", "2a", 0.2663, 0.3683, 0.6104], ["O", "2a", 0.2685, 0.2575, 0.3334], ["O", "2a", 0.5154, 0.1303, 0.5881], ["O", "2a", 0.5179, 0.2424, 0.8678], ["O", "2a", 0.5175, 0.3754, 0.0846], ["O", "2a", 0.5205, 0.5003, 0.3624], ["O", "2a", 0.7382, 0.3678, 0.6189], ["O", "2a", 0.7379, 0.2581, 0.3327], ["O", "2a", 0.7652, 0.0016, 0.3421], ["O", "2a", 0.768, 0.1215, 0.1183], ["O", "2a", 0.9846, 0.4969, 0.8544], ["O", "2a", 0.985, 0.3841, 0.083], ["O", "2a", 0.9856, 0.2413, 0.8705], ["O", "2a", 0.9882, 0.133, 0.5877]], "relaxed_in": "r²SCAN+U (U = 2.5 eV on Fe)", "starting_structure": "a calculated one from the Materials Project"}, "ground_state": {"method": "r²SCAN+U", "program": "our DFT code", "energy_above_hull_meV_per_atom": 0, "magnetic_order": "ferrimagnetic"}, "notes_on_the_results": {"notes": ["The remaining notes are on the crystal's structure and ground state.", "Its opposed Fe moments are equal, as in an antiferromagnet, and it counts as ferrimagnetic only because no symmetry relates their sites.", "The electrons with a U may settle in several states, and this is the lowest that a search found in this cell."]}, "run_times": {"this_property": ["Our DFT code, r²SCAN+U single point with density of states (56 atoms, 36 k-points, 324-point k-mesh for the density of states, spin-polarised): 22 min on 16 vCPUs (Intel Xeon)."]}}